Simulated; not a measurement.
{"formula": "Hf2Ru5B2As", "space_group": "P4/mbm", "property": "Mössbauer parameters", "of": {"nucleus": "99Ru"}, "method": {"name": "r²SCAN", "program": "dft", "known_error": "In our tests its isomer shifts missed 11 measured ones by 0.06 mm/s on average, of a range of 1.9."}, "notes": ["The parameters are for atoms at rest. Velocities are for the γ ray of 89.4 keV. The coupling is eQVzz, for the excited level's tabulated quadrupole moment Q of +231 mb (Stone, IAEA, INDC(NDS)-0833, 2021). A site's number counts its element's sites in the structure's order.", "The isomer shift is against Ru metal, from the density at the nucleus by a straight line that is fitted to the measured shifts of 11 sites. Four of those are complex ions, which we calculated in salts of our own choice. We haven't compared this nucleus's calculated couplings with measured ones.", "Spin–orbit coupling is left out, which can move the gradients at and beside Hf. In our tests it moved some heavy elements' by next to nothing, and Bi's in Bi₂Se₃ by over half.", "Where the asymmetry is near 1, the signs and Vzz's axis say little."], "structure": {"cell": {"a": 9.296, "c": 3.046}, "sites": [["Hf", "4g", 0.1751, 0.6751, 0], ["Ru", "2c", 0, 0.5, 0.5], ["Ru", "8j", 0.0695, 0.2132, 0.5], ["B", "4g", 0.3769, 0.8769, 0], ["As", "2a", 0, 0, 0]], "relaxed_in": "r²SCAN", "starting_structure": "a calculated one from the Alexandria database"}, "values": {"sites": {"Ru1": {"isomer_shift_mm_per_s": -0.12, "quadrupole_coupling_mm_per_s": 0.54, "Vzz_1e21_V_per_m2": 7.0, "asymmetry": 0.27, "Vzz_axis": "along c"}, "Ru2": {"isomer_shift_mm_per_s": -0.35, "quadrupole_coupling_mm_per_s": 0.5, "Vzz_1e21_V_per_m2": 6.48, "asymmetry": 0.82, "Vzz_axis": "along c"}}, "mean_isomer_shift_mm_per_s": -0.31}, "ground_state": {"method": "r²SCAN", "program": "dft", "energy_above_hull_meV_per_atom": 0, "magnetic_order": "none"}, "notes_on_the_results": {"notes": ["By Löwdin's projections, Ru1's d orbitals hold 7.25 electrons, and dxy + dx²−y² − (dxz + dyz)/2 − dz² is +0.13, with z along the axis of Vzz; Ru2's d orbitals hold 7.38 electrons, and dxy + dx²−y² − (dxz + dyz)/2 − dz² is +0.09, with z along the axis of Vzz. These counts move charge from anions to cations, so they compare only between sites with like neighbours, and to about 0.03 electron. A positive imbalance makes Vzz more positive, but uneven p orbitals, which aren't counted, often outweigh it."]}, "run_times": {"this_property": ["r²SCAN single point with electric field gradients, 2 runs (20 atoms): 18 s (324 k-points) and 20 s (700 k-points) on 16 vCPUs (AMD EPYC).", "r²SCAN single point (20 atoms, 324 k-points): 36 s on 16 vCPUs (Intel Xeon).", "Together these used 20 vCPU-minutes."]}}